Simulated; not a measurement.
{"step": "Al(CH3)3* → Al(CH3)2* + CH3*", "covered_by": "acac*, 4 in the cell, or 2.5 a nm²", "abbreviations": {"acac": "acetylacetonate, C5H7O2"}, "face": "Ru(0001)", "about": "Part of a network of reactions for the thermal atomic layer deposition of Ru on itself. The slab was cut from the crystal at rev-vdW-DF2's lattice (a = 2.711, c = 4.276 Å), and is 6.4 Å thick, with its lowest 50% of atoms held. In rev-vdW-DF2's tests of this slab with Cl, CO and an adatom, a finer k-mesh than the energies' moved an energy of adsorption by up to 0.01 eV (0.5%), a wider cell (where the site was the same) by 0.01 eV (0.6%), and more held layers by 0.07 eV (3.3%), where the percentages are of those energies' mean size.", "method": "Plane-wave PAW DFT in our DFT code. rev-vdW-DF2 made the structures and vibrations, from starts that learned potentials proposed, and r²SCAN+rVV10, optB88-vdW and RPBE are single points on those structures. optB88-vdW is close kin to rev-vdW-DF2, so their agreement shows little. RPBE has no dispersion, so it binds large fragments too weakly, to the slab and to each other. A star marks what is adsorbed. Energies are electronic, with no zero-point energy unless they say so. PET-MAD ran with D3 dispersion. The slab is Ru100, with its lowest 50 atoms held, in a cell of 1.59 nm² by 25 Å, with a dipole correction. Its k-mesh is 2×2 shifted for structures and 3×3 shifted for energies, which are extrapolated from a Gaussian smearing of 0.2 eV. Each energy had a search for lower electronic states. rev-vdW-DF2's also tested for a magnet, and the other methods have spin only where it found one. In a bond or a structure the slab's atoms are marked (s) and the layer's (l), and z is from the slab's highest atom under the layer alone. Atoms count as bonded within 1.22 times the sum of their covalent radii plus 0.1 Å, and hollows of different stacking aren't told apart. Wavenumbers are with the slab held still, so by the reduced mass the stretch of a bond to one of its atoms is too low, by up to about half where that atom is much the lighter. The layer is held still too, so the stretch of a heavy atom's bond to one of its light atoms can be several times too low. The layer's copies are spectators, and whatever the equation names is added to them. Every structure has that same count, which stay whole on the slab but are arranged anew, and its energy is taken against the layer alone, as its own search arranged it, which needn't be the lowest way. What is added can squeeze the spectators into the rest of a small cell, which can cost more than on a wide face at this coverage. Only a metal atom that is added, bare or in a complex, may bond to spectators, and not if one of its ligands is their like. Any other bond to one counts as another species, and so as another step. Whether such a layer would form, or last at a process's temperature, isn't tested here. Each reactant and product is at its lowest found, in a cell of its own with the whole layer. But Al(CH3)3* was sought by landing the free molecule, so a lower form may lie behind a barrier. A path may pass through such a form, and the values still count from the given one.", "the_layer_alone_in_rev-vdW-DF2": {"copies_by_their_bonds": {"C to 1 Ru (×2); O to 1 Ru (×2)": 2, "C to 1 Ru (×3); O to 1 Ru; O to 2 Ru": 1, "C to 1 Ru; H to 1 Ru (×2); O to 1 Ru (×2)": 1}}, "search": "The learned potential PET-MAD began 18 scans and 40 guesses with the bonds half made, tried tops in 80 further arrangements of the spectators, and refined the lowest. DFT tried 2 of its lowest paths, and a lower one may exist. Moves between sites, of the spectators too, are taken to be faster than the step.", "known_errors": ["Against 15 barriers of small molecules on Ru, Rh, Ir and NiAl, derived from measurements (three are those of functionals that match molecular beams, one of them RPBE), the mean absolute error was 0.41 eV (46% of the mean size) in rev-vdW-DF2, 0.50 (55%) in r²SCAN+rVV10, 0.35 (39%) in optB88-vdW and 0.16 (18%) in RPBE. On average rev-vdW-DF2 put the 7 from the gas 0.56 eV (77%) too low, the 5 splittings on the surface 0.29 eV (31%) too low and the 3 recombinations 0.28 eV (22%) too high. In rev-vdW-DF2, 29 differences between them of over 0.2 eV (0.87 on average) were 58% off, and 86% had the right sign. So rev-vdW-DF2 missed our pass mark (0.2 eV and 25%, with differences under 50% off and 85% right in sign). RPBE met it. Trends between faces are barely tested. No measured case had a halogen, a precursor or a large ligand, or was on Mo or a silicide.", "In all 26 whole reactions that were checked against tabulated enthalpies (of metal halides, carbonyls and RuO₄), all four methods put the way from the gaseous precursor to the film too far uphill, by a mean 1.6 to 1.9 eV a molecule (47% to 57% of the mean size). Their spread doesn't show this error, and how it's shared among the steps is unknown.", "That check is of clean faces. Among spectators only two values were checked, water's binding among O on Ru and CO's barrier to burning among O on Rh (with 0.44 of a layer, against the measured 0.5), and the mean absolute error was 0.18 eV (20% of the mean size) in rev-vdW-DF2, 0.33 (37%) in r²SCAN+rVV10, 0.18 (21%) in optB88-vdW and 0.27 (30%) in RPBE. These are too few for a pass.", "A lower arrangement may exist. A fragment that is no step's reactant has seldom had such a start.", "Of 161 random states and tops on covered faces, a search twice as long from another seed found one lower by over 0.1 eV for 29 (18%), by 1.12 eV at most, and only a higher one for 25. It found one for 1 of the 2 that had none.", "In 14 random cases with no spin in the narrower cells, VASP's r²SCAN+rVV10 gave the saddles' heights over their two ends within 0.008 eV of this program's on average (1.0% of their mean size), and 0.04 eV at worst."], "outcome": "The top is a saddle that was converged on DFT's forces, with a negative curvature along its mode. DFT relaxations from its two sides gave the structures before and after it. Those could stop at 0.05 eV/Å, so either may be a shelf and no true minimum. The saddle's mode hardly changes the reacting Al–C distance, so it's mainly another motion, such as a turn, a slide or an approach to the slab.", "top_above_the_reactants_eV": {"covered": {"r²SCAN+rVV10": 0.25, "optB88-vdW": 0.38, "RPBE": 0.52}}, "top_above_the_free_molecule_eV": {"covered": {"r²SCAN+rVV10": -0.99, "optB88-vdW": -1.07, "RPBE": 0.28, "signs": "differ, but only by RPBE's"}}, "rates": {"about": "By transition-state theory, at kT/h over the highest in free energy of the top and the two sides, with no tunnelling, diffusion or count of equivalent paths. Where two fragments meet, a constant is per site, and is to be multiplied by both coverages. The adsorbate's atoms vibrate harmonically on a rigid slab, with imaginary modes and those under 50 cm⁻¹ raised to that, which understates the entropy of what is loosely bound. They leave out the layer's own vibrations and the entropy of its arrangements. The products apart have no energy here, so no rise to them is counted.", "°C": [200, 300, 400], "forward": {"rev-vdW-DF2_zero_point_change_to_the_top_eV": -0.04, "rev-vdW-DF2_prefactor_over_the_top_at_300_°C_per_s": "1.5e+12", "log10_rate_constant_per_s": {"rev-vdW-DF2": [9.3, 9.8, 10.2], "r²SCAN+rVV10": [10.0, 10.3, 10.6], "optB88-vdW": [8.5, 9.1, 9.6], "RPBE": [7.1, 8.0, 8.6], "range": [2.9, 2.3, 2.0], "range_without_RPBE": [1.5, 1.2, 1.0]}}, "from_the_gas": {"about": "Of an ideal gas that is trapped at every collision, and then either leaves or takes this step, on 15 sites a nm². It assumes a free way to where the path begins, which may be a ready hole in the layer, so the real chance may be orders of magnitude lower.", "collisions_per_site_and_s_at_10_Pa": [9500.0, 8600.0, 8000.0], "log10_chance_per_collision_if_the_way_in_is_free": {"rev-vdW-DF2": [0.0, -0.2, -0.8], "r²SCAN+rVV10": [0.0, 0.0, 0.0], "optB88-vdW": [0.0, 0.0, 0.0], "RPBE": [-9.3, -8.8, -8.3], "range": [9.3, 8.8, 8.3], "range_without_RPBE": [0.0, 0.2, 0.8]}}}, "in_rev-vdW-DF2": {"apart": {"Al(CH3)3*": "no bond to the slab; Al to a spectator's O", "CH3*": "C to 3 Ru"}, "along_the_path": {"before": {"eV_against_the_top_on_the_structures_mesh": -0.29, "parting_Al1–C10_Å": 2.03, "bonded": "no bond to the slab; Al to a spectator's O"}, "top": {"eV_against_the_top_on_the_structures_mesh": 0.0, "parting_Al1–C10_Å": 2.07, "bonded": "C to 1 Ru; Al to a spectator's O"}, "after": {"eV_against_the_top_on_the_structures_mesh": -1.82, "parting_Al1–C10_Å": 2.78, "bonded": "Al to 3 Ru; C to 3 Ru; C to 2 Ru; H to 1 Ru; Al to a spectator's O (×2)"}}, "at_the_top": {"bonds_to_the_slab_Å": {"C10–Ru(s)": [2.4]}, "own_bonds_Å": {"Al1–C2": 1.99, "Al1–C6": 1.99, "Al1–C10": 2.07}, "bader_charge_e": 0.19, "bader_charges_e": {"Al1": 2.37, "C2": -0.67, "C6": -0.65, "C10": -0.71}, "work_function_eV": {"the_layer_alone": 3.63, "with_it": 3.46}, "wavenumbers_cm-1": "37i 56 109 127 148 169 178 182 230 250 263 317 370 491 556 566 577 607 645 665 669 1135 1167 1204 1280 1306 1367 1404 1406 1411 2510 2574 2883 2907 2926 2968 2975 2986 3011", "to_the_nearest_spectators_Å": ["Al1–O(l) 1.82", "H4–H(l) 1.99", "H11–H(l) 2.02"], "structure_Å": "Al1 0.00 0.00 2.76; C2 -1.85 0.73 2.69; H3 -1.91 1.41 3.56; H4 -2.20 1.42 1.86; H5 -2.64 -0.03 2.80; C6 0.54 -0.49 4.61; H7 -0.20 -1.15 5.09; H8 0.64 0.39 5.26; H9 1.51 -1.02 4.65; C10 1.17 1.64 2.28; H11 1.83 1.43 3.13; H12 1.94 2.10 1.58; H13 0.48 2.45 2.56; Ru(s) 1.06 1.11 -0.06; O(l) -0.06 -1.60 1.89; H(l) -3.83 2.20 2.67; H(l) 3.40 0.21 3.52"}}, "notes": ["On the clean face's lowest proposed path DFT found no saddle, as it only falls towards the products, so there is no top to compare.", "Al(CH3)3* is bound differently on the clean face (Al to 3 Ru; C to 1 Ru (×3)), so the two faces' values are of unlike states.", "Some of the clean face's values are from a cell of another width."], "doubts": ["The barrier to getting through the layer from the gas has no estimate here, and may be what limits this step.", "Some of these results are doubtful; see the notes after them."], "notes_on_the_results": {"doubts": ["In rev-vdW-DF2 1 of 5 starts of Al(CH3)3* didn't stay as they were. The lowest of those became Al(CH3)2* + CH3*, 0.85 eV below the given state, which may be short-lived.", "In rev-vdW-DF2 2 of 5 starts of Al(CH3)3* on the clean face didn't stay as they were. The lowest of those became Al(CH3)* + 2 CH3*, 0.56 eV below the given state, which may be short-lived."]}, "run_times": ["a search for a fragment's layers with the learned potential PET-MAD (226 atoms): 8,138 s on 16 vCPUs (AMD EPYC).", "anneals by molecular dynamics, and relaxations with a learned potential, and not DFT (156 atoms): 108 s on one shared H100.", "relaxations with a learned potential, and not DFT (156 atoms): 3 s on one shared H100.", "rev-vdW-DF2 relaxation of a slab in our DFT code, 4 runs (156 atoms): 301 to 1,219 s each on 16 vCPUs (AMD EPYC).", "a run of our DFT code that needed more memory (156 atoms): 382 s on 16 vCPUs (AMD EPYC).", "rev-vdW-DF2 single point on a slab in our DFT code, with a search for lower electronic states (156 atoms): 546 s on 32 vCPUs (AMD EPYC).", "a search for a fragment's poses with the learned potential PET-MAD (113 atoms): 1,029 s on 16 vCPUs (AMD EPYC).", "a search for a step's saddles with the learned potential PET-MAD, 2 runs (113 to 169 atoms): 1,940 to 5,126 s each on 16 vCPUs (AMD EPYC).", "a search for a fragment's poses among spectators with the learned potential PET-MAD (169 atoms): 2,725 s on 16 vCPUs (AMD EPYC).", "rev-vdW-DF2 search for a saddle and its ends in our DFT code, with the learned potential PET-MAD choosing the steps (169 atoms): 3,267 s on 16 vCPUs (AMD EPYC).", "rev-vdW-DF2 single point on a slab in our DFT code, with a search for lower electronic states, 3 runs (156 to 169 atoms): 96 to 1,074 s each on 16 vCPUs (AMD EPYC).", "r²SCAN+rVV10 single point on a slab in our DFT code, with a search for lower electronic states, 2 runs (156 to 169 atoms): 374 to 575 s each on 16 vCPUs (AMD EPYC).", "optB88-vdW single point on a slab in our DFT code, with a search for lower electronic states, 2 runs (156 to 169 atoms): 127 to 174 s each on 16 vCPUs (AMD EPYC, Intel Xeon).", "RPBE single point on a slab in our DFT code, with a search for lower electronic states, 2 runs (156 to 169 atoms): 143 to 283 s each on 16 vCPUs (AMD EPYC, Intel Xeon).", "rev-vdW-DF2 force constants of an adsorbate by finite differences in our DFT code, 3 runs (169 atoms): 1,266 to 1,595 s each on 16 vCPUs (AMD EPYC, Intel Xeon)."]}